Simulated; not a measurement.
{"formula": "C10H10N8", "space_group": "P2_1/c", "property": "band gap under pressure", "method": {"name": "r²SCAN+rVV10, from cells of slightly less and more volume with the shape and atoms relaxed, at 0 K", "program": "dft", "known_error": "In our tests of r²SCAN on nine mostly stiff crystals without moments, the gap's dE/d ln V was on average 1.0 eV from the measured one and its dE/dP 7 meV per GPa, though a soft crystal's error per GPa can be many times that."}, "notes": ["Its molecules, chains or layers are only weakly bound to one another, so the modulus, and any slope per GPa, is rough."], "caution": "The crystal's structure or ground state is in some doubt; see the notes after the results.", "values": {"gap_slope_with_pressure_meV_per_GPa": -133, "gap_slope_with_log_volume_eV": 2.03, "least_direct_gap_slope_with_log_volume_eV": 1.73, "hydrostatic_bulk_modulus_GPa": 15.2}, "structure": {"cell": {"a": 8.283, "b": 6.691, "c": 9.293, "beta": 95.36}, "sites": [["C", "4e", 0.0781, 0.2182, 0.4436], ["C", "4e", 0.1968, 0.1288, 0.9964], ["C", "4e", 0.2923, 0.1474, 0.1282], ["C", "4e", 0.305, 0.6802, 0.4668], ["C", "4e", 0.3886, 0.6677, 0.6031], ["H", "4e", 0.0344, 0.1506, 0.7444], ["H", "4e", 0.0823, 0.6432, 0.2284], ["H", "4e", 0.2926, 0.2142, 0.6891], ["H", "4e", 0.3153, 0.6883, 0.8996], ["H", "4e", 0.4594, 0.707, 0.149], ["N", "4e", 0.0057, 0.7499, 0.1846], ["N", "4e", 0.057, 0.0662, 0.5296], ["N", "4e", 0.2089, 0.5334, 0.4135], ["N", "4e", 0.3858, -0.0009, 0.1823]], "relaxed_in": "r²SCAN+rVV10", "starting_structure": "a measured one from the Crystallography Open Database"}, "ground_state": {"method": "r²SCAN+rVV10", "program": "dft", "energy_above_hull_meV_per_atom": 222, "band_gap_eV": 1.46, "magnetic_order": "none"}, "notes_on_the_results": {"notes": ["With 2% less and more volume (steps of 0.02 in ln V), and the shape and atoms relaxed, the pressure changes by +0.33 and −0.28 GPa, which is a bulk modulus of 15.2 GPa. Each 1% of volume changes a by 0.52%, b by 0.29% and c by 0.23%, and the angles too.", "The r²SCAN+rVV10 gap changes by −43 meV when squeezed and by +38 meV when stretched, so dE/d ln V is 2.03 eV and dE/dP is −133.4 meV per GPa.", "The least direct gap changes by −37 meV when squeezed and by +33 meV when stretched, so its dE/d ln V is 1.73 eV and its dE/dP is −114.0 meV per GPa.", "The remaining notes are on the crystal's structure and ground state.", "Its volume ends 7% smaller than in the measured structure from which it began. The calculation leaves out thermal and zero-point expansion.", "In our tests on crystals of molecules, so narrow a gap in r²SCAN+rVV10 was typically 25 to 40% narrower than HSE06's, which may itself be too narrow."]}, "run_times": {"this_property": ["r²SCAN+rVV10 relaxation in a fixed cell, 9 runs (56 atoms, 80 k-points): from 20 s (1 step) to 74 s (8 steps) on 16 vCPUs (Intel Xeon), summing to 6.8 min.", "r²SCAN+rVV10 single point with band energies, 3 runs (56 atoms, 24 k-points): from 7 s to 15 s (both of those: bands at 35 k-points) on 16 vCPUs, summing to 30 s.", "Together these used 1.9 vCPU-hours."]}}